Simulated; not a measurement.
{"formula": "Li2SeO3", "space_group": "P-1", "property": "band gap under pressure", "method": {"name": "r²SCAN+rVV10, from cells of slightly less and more volume with the shape and atoms relaxed, at 0 K", "program": "dft", "known_error": "In our tests of r²SCAN on nine mostly stiff crystals without moments, the gap's dE/d ln V was on average 1.0 eV from the measured one and its dE/dP 7 meV per GPa, though a soft crystal's error per GPa can be many times that."}, "notes": ["Its molecules, chains or layers are only weakly bound to one another, so the modulus, and any slope per GPa, is rough.", "The remaining notes are on the crystal's structure and ground state.", "The gap in r²SCAN+rVV10 is typically 20 to 30% too narrow, by our tests."], "caution": "Some of these results are doubtful; see the notes after them.", "values": {"gap_slope_with_pressure_meV_per_GPa": -64.0, "gap_slope_with_log_volume_eV": 1.58, "least_direct_gap_slope_with_log_volume_eV": 0.68, "hydrostatic_bulk_modulus_GPa": 24.6}, "structure": {"cell": {"a": 4.976, "b": 5.24, "c": 6.563, "alpha": 72.99, "beta": 84.91, "gamma": 61.75}, "sites": [["Li", "2i", 0.0189, 0.3787, 0.346], ["Li", "2i", 0.3341, 0.7467, 0.3516], ["Se", "2i", 0.3296, 0.8708, 0.8213], ["O", "2i", 0.0746, 0.2174, 0.6659], ["O", "2i", 0.3355, 0.1177, 0.2098], ["O", "2i", 0.3603, 0.6455, 0.6678]], "relaxed_in": "r²SCAN+rVV10", "starting_structure": "a calculated one from the Open Quantum Materials Database"}, "ground_state": {"method": "r²SCAN+rVV10", "program": "dft", "energy_above_hull_meV_per_atom": 0, "band_gap_eV": 4.64, "magnetic_order": "none"}, "notes_on_the_results": {"notes": ["With 2% less and more volume (steps of 0.02 in ln V), and the shape and atoms relaxed, the pressure changes by +0.53 and −0.46 GPa, which is a bulk modulus of 24.6 GPa. Each 1% of volume changes a by 0.41%, b by 0.10% and c by 0.51%, and the angles too.", "The r²SCAN+rVV10 gap changes by −30 meV when squeezed and by +33 meV when stretched, so dE/d ln V is 1.58 eV and dE/dP is −64.0 meV per GPa.", "The least direct gap changes by −12 meV when squeezed and by +15 meV when stretched, so its dE/d ln V is 0.68 eV and its dE/dP is −27.4 meV per GPa.", "A slope of under 1 eV in the volume is within the method's error, so even its sign is unsure."]}, "run_times": {"this_property": ["r²SCAN+rVV10 relaxation in a fixed cell, 11 runs (12 atoms, 280 k-points): from 9 s (1 step) to 51 s (6 steps) on 16 vCPUs (Intel Xeon), summing to 4.4 min.", "r²SCAN+rVV10 single point with band energies, 3 runs (12 atoms, 75 k-points, bands at 107 k-points): 5 to 8 s each on 16 vCPUs (Intel Xeon), summing to 19 s.", "Together these used 75 vCPU-minutes."]}}